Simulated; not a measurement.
{"formula": "GdSI", "space_group": "Pmmn", "property": "magnetic ground state among collinear orders", "method": {"name": "r²SCAN+rVV10", "program": "dft", "known_error": "On compounds whose moments are Gd's in our tests, it told rightly whether a magnet has a net moment or is an antiferromagnet in 74 of 88, and gave a net moment to 14 of the 68 antiferromagnets. Its competing phases and elements may have used one too. Put on one zero, their energies agreed within 0.13 meV per atom in nine of ten, but about one magnetic run in fifty ended in another state."}, "notes": ["The moments are spins alone, and a site's is that within a sphere whose radius is about 0.4 of its atom's shortest bond.", "The values with spin–orbit coupling rest on a further run, with no atom moved and the spins started along c. All the others leave it out.", "The gap in r²SCAN+rVV10 is typically 20 to 30% too narrow, by our tests.", "With spin–orbit coupling a gap in r²SCAN+rVV10 is usually too narrow, so it needn't be nearer the real one than the gap without."], "caution": "Some of these results are doubtful; see the notes after them.", "values": {"magnetic_order": "antiferromagnetic", "kind_of_order_is_decided_in_this_method": true, "net_moment_μB_per_formula_unit": 0.0, "site_moments_μB": {"Gd": [6.97, -6.97]}, "with_spin_orbit": {"sizes_of_spin_moments_μB": {"Gd": 6.94}}, "without_it_on_the_same_k_points": {"sizes_of_spin_moments_μB": {"Gd": 6.97}}, "list_of_orders": [{"order": "the ground state's order (spins opposed in half of the Gd–Gd pairs at 4.12 Å, all at 4.23 Å, all at 5.38 Å and half at 7.71 Å)", "energy_meV_per_magnetic_atom": -3.4}, {"order": "spins opposed in half of the Gd–Gd pairs at 4.12 Å, none at 4.23 Å, all at 5.38 Å and half at 7.71 Å", "energy_meV_per_magnetic_atom": -2.7}, {"order": "spins opposed in all of the Gd–Gd pairs at 4.12 Å, none at 4.23 Å, none at 5.38 Å and all at 7.71 Å", "energy_meV_per_magnetic_atom": -2.5}, {"order": "spins opposed in all of the Gd–Gd pairs at 4.12 Å, none at 4.23 Å, none at 5.38 Å and none at 7.71 Å", "energy_meV_per_magnetic_atom": -2.5}, {"order": "parallel spins", "energy_meV_per_magnetic_atom": 0}]}, "structure": {"origin_choice": 2, "cell": {"a": 4.232, "b": 5.376, "c": 9.202}, "sites": [["Gd", "2a", 0.25, 0.25, 0.1248], ["S", "2b", 0.25, 0.75, 0.0688], ["I", "2b", 0.25, 0.75, 0.6346]], "relaxed_in": "r²SCAN+rVV10", "starting_structure": "a calculated one from the Materials Project"}, "ground_state": {"method": "r²SCAN+rVV10", "program": "dft", "energy_above_hull_meV_per_atom": 14}, "notes_on_the_results": {"notes": ["By their coarse meshes of k-points, the list's energies can be several meV off.", "The crystal lies 14 meV per atom above another structure of this formula, one built by analogy with a form of SmSI, in space group R-3m.", "Spins are opposed in half of the Gd–Gd pairs at 4.12 Å and in all at 4.23 Å. The spins form alternating (110) layers, 3.3 Å apart. The pairs that S bridges at over 140° are Gd–S–Gd at 5.38 Å (158°), all opposed.", "This is the lowest state found from seven collinear starts. The list's distances and energies, per Gd, are from rougher runs with fewer k-points, on the structure relaxed from parallel spins. With the full k-points, and relaxed only where that promised a gain, this state lies 3.4 meV per Gd below parallel spins. Relaxing this order promised next to no gain, so its structure is the one to which the parallel start relaxed. The list leaves out further states, from −2.1 up."]}}